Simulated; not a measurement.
{"formula": "PNF2", "space_group": "Cmc2_1", "property": "spin–orbit splittings at the band edges", "method": {"name": "r²SCAN with spin–orbit coupling", "program": "dft", "known_error": "In our tests on 11 semiconductors with no atom heavier than tellurium, r²SCAN's split-off energies were typically 5% under the measured ones (in Carrier and Wei, arXiv:cond-mat/0403409), while its gaps are usually too narrow, and its spin splittings have had only one test against measurement (Sakano et al., arXiv:1205.3005)."}, "notes": ["The bands, and so the gap, were made self-consistent with spin–orbit coupling, with no atom moved.", "Coordinates of k are in the reciprocal axes of the conventional cell.", "The remaining notes are on the crystal's structure and ground state.", "The gap of a halide in r²SCAN+rVV10 is typically 25 to 35% too narrow, by our tests."], "structure": {"cell": {"a": 8.373, "b": 5.143, "c": 4.907}, "sites": [["P", "4a", 0, 0.144, 0], ["N", "4a", 0, 0.0999, 0.3135], ["F", "8b", 0.1399, 0.3279, 0.9304]], "relaxed_in": "r²SCAN+rVV10", "starting_structure": "a calculated one from the Materials Project"}, "values": {"r²SCAN_gap_without_the_coupling_eV": 6.62, "r²SCAN_gap_with_the_coupling_eV": 6.62, "valence_top_at": "near k = (0.29, 0, 0)", "conduction_bottom_at": "Γ", "valence_spin_splitting_meV": 0, "conduction_spin_splitting_meV": 0, "conduction_spin_splitting_coefficient_α_eV_Å": "under 0.05"}, "ground_state": {"method": "r²SCAN+rVV10", "program": "dft", "energy_above_hull_meV_per_atom": 0, "magnetic_order": "none"}, "notes_on_the_results": {"notes": ["Without the coupling, neither edge is a threefold level that lies clear of the other bands, so no split-off energy is given.", "Spins at the valence edge: the band's two branches lie within 1 meV of each other. The edge is a valley away from the k-points at which time reversal makes them meet, so it has no Rashba coefficient.", "Spins at the conduction edge: the band's two branches lie within 1 meV of each other. Near Γ they have no splitting that is linear in k, or one with a coefficient under 0.05 eV Å."]}, "run_times": {"this_property": ["r²SCAN single point, 2 runs (8 atoms): 2 s (96 k-points) and 9 s (384 k-points) on 4 vCPUs.", "r²SCAN single point with band energies, 2 runs (8 atoms, 96 k-points): 5 s (bands at 12 k-points) and 7 s (bands at 113 k-points) on 4 vCPUs.", "r²SCAN+SOC single point with band energies (8 atoms, 96 k-points, with a search for the band edges): 15 s on 16 vCPUs (AMD EPYC).", "Together these used 5.5 vCPU-minutes."]}}